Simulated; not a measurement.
{"formula": "ScGa7N8", "space_group": "Cm", "property": "point defect", "of": {"defect": "Si on Ga's site", "site": ["Ga", "4b", 0.2518, 0.2526, 0.5012]}, "method": {"name": "HSE06 supercell at one k-point, with the atoms relaxed from where r²SCAN left them after a search in PBEsol, and corrected for its size, with r²SCAN's changes of energy in a larger supercell of 128 atoms", "program": "VASP 6.6.1, with our DFT code for the band gap and the permittivities, and pydefect 0.10.1 for the correction", "known_error": "Twenty donors' levels were 0.13 eV from measured ones on average, but the eight deeper than 0.1 eV were 0.3 off and the worst 1.2; those tests had no larger supercell and no relaxation in the hybrid."}, "notes": ["Only the nearest neighbours are listed, so longer bonds may be left out. An element's sites are numbered in the order in which the structure lists them.", "The remaining notes are on the crystal's structure and ground state.", "The gap in r²SCAN is typically 20 to 30% too narrow, by our tests."], "caution": "Some of these results are doubtful; see the notes after them.", "values": {"host_band_gap_eV": 3.38, "stable_charges": [1, 0], "transition_levels": [{"charges": "+1/0", "above_valence_band_eV": 3.36, "below_conduction_band_eV": 0.03, "kind": "shallow donor"}]}, "structure": {"cell": {"a": 10.434, "b": 6.445, "c": 7.64, "beta": 133}, "sites": [["Sc", "2a", 0, 0, 0], ["Ga", "2a", 0.0884, 0, 0.6671], ["Ga", "2a", 0.504, 0, 0.0043], ["Ga", "2a", 0.5812, 0, 0.6645], ["Ga", "4b", 0.2518, 0.2526, 0.5012], ["Ga", "4b", 0.338, 0.248, 0.1709], ["N", "2a", 0.1984, 0, 0.9997], ["N", "2a", 0.2771, 0, 0.6679], ["N", "2a", 0.6937, 0, 0.0023], ["N", "2a", 0.7623, 0, 0.6538], ["N", "4b", 0.027, 0.2599, 0.1763], ["N", "4b", 0.4406, 0.2518, 0.5021]], "relaxed_in": "r²SCAN", "starting_structure": "an ordered model of a disordered alloy, made by putting other elements into a structure from the Materials Project or the Crystallography Open Database and relaxing it with the learned potential PET-OMat"}, "ground_state": {"method": "r²SCAN", "program": "our DFT code", "energy_above_hull_meV_per_atom": 71, "magnetic_order": "none"}, "notes_on_the_results": {"notes": ["Charges from +1 to −1 were calculated, in a supercell of 64 atoms whose images lie 10.0 Å apart. There, at one mean-value k-point, away from Γ, VASP relaxed 37 defect structures with PBEsol, and then, with r²SCAN, the best at each charge that the defect held. A relaxation stops, often at its first step in the second functional, once it is predicted to gain under 4 meV more in the first or 8 meV in the second, and that gain is counted. One that runs out of steps may have up to 50 meV left. The size correction (after Kumagai and Oba) uses a static permittivity of 10.1 to 11.2 by axis. Each of three sites of Ga had its own search through the charges. The numbers here are for the site Ga4, on which the defect costs least in r²SCAN, to within 0.05 eV, at a charge of +1. Of the five sites that Ga has, only three were calculated.", "VASP then relaxed the perfect cell and two of the defect's structures in HSE06, on the same lattice. The perfect cell's atoms moved by up to 0.01 Å, which gained 0.00 eV, and the defect's structures were given the same moves beforehand. The valence-band top is the perfect cell's highest level, moved by r²SCAN's step from its k-point to the true top, and the gap of 3.4 eV is HSE06's by our DFT code.", "With r²SCAN, VASP also relaxed the states that are stable or nearly so in a larger supercell, of 128 atoms whose images lie 12.3 Å apart, and corrected them likewise. That changed their energies by +0.03 eV at +1. HSE06 wasn't run in that cell, and its energies at those charges are given the same changes.", "As the Fermi level rises through the gap, the defect's charge goes from +1 to 0. (+1/0) is shallow: no deeper state of its electron was found, and a hydrogen-like model with a calculated band mass of 0.21 free-electron masses binds it by roughly 0.026 eV. No negative state was found to be stable in the gap.", "Counting from the valence-band top, the study from r²SCAN's energies, in the same gap, has (+1/0) shallow, about 0.026 eV from the conduction-band bottom by a hydrogen-like model.", "At a charge of +1, it has 4 N at 1.76 to 1.80 Å, where Ga had 4 N at 1.93 to 1.97 Å.", "In HSE06 some of the charge is in a band at a charge of 0, so that state is left out.", "The defect's own relaxation in HSE06 gained 0.01 eV at +1.", "At a charge of −1 the extra electrons spread widely from each of the search's usual starting structures that settled in PBEsol, whose conduction band lies too low. So four distorted starting structures were relaxed again at a k-point where that band lies 0.95 eV higher. The lowest structure that kept those electrons localised was relaxed in r²SCAN at the usual k-point, but gave no such state there. A DX centre isn't ruled out.", "The levels on the other sites are only for information, and are from r²SCAN's energies in the first supercell, counted from HSE06's valence-band top. On Ga5 it costs 0.12 eV more in mid-gap, and has (+1/0) shallow, about 0.026 eV from the conduction-band bottom by a hydrogen-like model. On Ga1 it costs 0.23 eV more in mid-gap, and has (+1/0) shallow, about 0.026 eV from the conduction-band bottom by a hydrogen-like model.", "These further numbers aren't settled. A state at a charge of 0 isn't counted, since some of the charge is in a band. If it is counted, then by HSE06's own states, at +1 and 0, (+1/0) lies 0.64 eV inside the conduction band. The energy of so spread an electron depends on the cell. At its one k-point, the perfect crystal's lowest empty level lies 1.09 eV above the conduction-band bottom, and the electron gains up to 0.17 eV by exchange with itself.", "A shallow level's depth isn't the hybrid's own, since the model takes its mass and permittivity from the study in r²SCAN. HSE06 often makes so wide a gap too narrow, by a few tenths of an eV or, in the widest, by over 2 eV, so levels may lie further from one edge or both than is given, and one just inside the true gap may be missed."]}, "run_times": {"this_property": ["Our DFT code, r²SCAN single point (16 atoms, 45 k-points): 11 s on 4 vCPUs (Intel Xeon 6975P-C).", "Our DFT code, HSE06 single point with band energies (16 atoms, 45 k-points, bands at 5 k-points): 92 s on 16 vCPUs (AMD EPYC).", "Our DFT code, r²SCAN single point with band energies (16 atoms, 100 k-points, bands at 4 k-points): 21 s on 4 vCPUs (AMD EPYC).", "Our DFT code, r²SCAN DFPT Γ-point phonons, permittivity and Born charges with their ground state (16 atoms, 96 k-points, further k-points of its own for the field's response): 2.6 min on 4 vCPUs (AMD EPYC 9R45).", "pydefect, finite-size charge corrections, 38 runs: 1 to 3 s each on 4 vCPUs, summing to 82 s.", "Its runs, timed or not, include those on the perfect crystal, and the semilocal search for the defect's structures."]}}